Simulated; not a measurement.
{"formula": "Ba2NiPtN", "space_group": "P4/mmm", "property": "Bader charges", "method": {"name": "r²SCAN, with Bader's analysis of the density", "program": "our DFT code", "known_error": "In our tests on over 100 crystals, our DFT code's and VASP's mean charges of an element differed by 0.01 e in the median, and by about 0.3 e at most, in perchlorates, where our DFT code's match a calculation with all the electrons."}, "notes": ["A Bader charge is not an oxidation state: in a salt it's usually smaller, and in an alloy it also counts how the atoms share the space.", "Our own script averages the atoms' charges, and gives any maximum of the density on a bond between two like atoms of a non-metal or metalloid to those atoms.", "Electrons between the atoms, as in an electride, count as an atom's unless the density has a maximum there.", "The values leave out spin–orbit coupling."], "values": {"mean_charges_e": {"Ba": 1.28, "Ni": 0.16, "Pt": -1.32, "N": -1.4}, "mean_basin_volumes_Å3": {"Ba": 24.6, "Ni": 17.6, "Pt": 33.0, "N": 13.7}}, "structure": {"cell": {"a": 5.668, "c": 3.532}, "sites": [["Ba", "2e", 0, 0.5, 0.5], ["Ni", "1a", 0, 0, 0], ["Pt", "1c", 0.5, 0.5, 0], ["N", "1b", 0, 0, 0.5]], "relaxed_in": "r²SCAN", "starting_structure": "a calculated one from the Alexandria database"}, "ground_state": {"method": "r²SCAN", "program": "our DFT code", "energy_above_hull_meV_per_atom": 70, "magnetic_order": "none"}, "run_times": {"this_property": ["Our DFT code, r²SCAN single point with Bader charges (5 atoms, 720 k-points): 16 s on 4 vCPUs (Intel Xeon)."]}}